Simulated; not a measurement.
{"property": "binding of a point defect to a dislocation", "host": "GaAs", "host_structure": "zinc-blende", "dislocation": "90° Shockley partial", "burgers_vector": "1/6⟨112⟩, 2.31 Å long", "line": "⟨110⟩", "glide_plane": "{111}", "core": "As core", "form": "glide set, with the double-period reconstruction", "defect": "Si in place of As", "series": ["Substitutes for As, and its vacancy, at the 90° Shockley partial (As core; double period) in GaAs, by defect", "Si in place of As at the dislocations of GaAs, by dislocation"], "definition": "The defect's energy in the perfect crystal less that at its best place found at the core, each over the same cell without it, so that a positive value means attraction. The defect is defined by the atoms added and removed, and may take any shape. The main value has the Fermi level at the middle of each method's own gap, and on each side the charge that HSE06 makes stable there, among those found. The cores' own bands keep their filling.", "cell": "A periodic cell of 576 atoms, 16.0 Å long along the line, has two straight dislocations of opposite sign, joined by a ribbon of intrinsic stacking fault. Each lies 20 Å from the nearest other, and the cell was strained to cancel its mean stress, except along the line. The two cores are chemically unlike, and can carry opposite charges, which shifts each one's electrostatic potential. One dislocation takes the defect.", "method": "Plane-wave PAW DFT in our DFT code, at 0 K, with no vibrations or spin–orbit coupling. Every run has a cutoff of 330 eV (the middle of its fade, and below the program's default for many elements), with our DFT code's larger frozen core for As, and Gaussian smearing of 0.01 eV. r²SCAN relaxed the structures, at its own lattice. The values in HSE06 and a dielectric-dependent r²SCAN hybrid (8.6% exact exchange, which is 1/ε∞ in r²SCAN) are single points on those. Each supercell's energy follows our DFT code's search for lower electronic states, magnetic ones included. The reference is a perfect supercell of 576 atoms with the same length along the line. Forces are under 0.02 eV/Å, at the k-point (¼, ¼, ¼). Charged cells have Kumagai and Oba's correction, with r²SCAN's static permittivity (a mean of 13.7), and the two cells are aligned by the potential at the atoms farthest from the cores. A charge counts only where our own test finds its carriers bound to the defect, and not spread through the cell or along a core. A carrier that only a hybrid's own relaxation would trap is missed.", "search": "At the core the learned potential PET-MAD made 64 relaxations, from unlike sites and from random leaps. At each charge of the main search another learned potential relaxed 44 starts. DFT relaxed 20 structures: the lowest of those and some sites picked for their strain or bonding, and at other charges its own lowest and some with a bond opened. The perfect crystal was searched likewise, with 3 in DFT.", "known_errors": "This kind of calculation missed its small check against measurements. In Si, r²SCAN binds neutral O 44% and neutral B 90% more strongly than measured, and neutral Au 53% more weakly, though measurements average over sites. A weaker check of sites, mostly against images of nitride alloys, passed with 9 of 10: in eight cases in GaN, AlN and diamond (four from one experiment) r²SCAN puts the solute on the observed side of the core, as its size alone would, and in GaN it picks the dislocation that gathers more Al, but not the one that gathers more Mg. Binding energies in other hosts, and the charge levels, are unchecked. In 15 repeats, a cell with 1.8 times the atoms changed r²SCAN's binding by 0.025 eV (3%) on average, and by up to 0.08 eV (20%) for a charged dopant in GaAs. In 5, a longer line changed it by 0.016 eV (1%) on average. In 29 random cases, two searches from different seeds, one twice as wide and neither with exchanges of atoms, gave main values within 0.05 eV in 25. For a vacancy and an interstitial in SiC they differed by 0.6 and 0.7 eV (19 and 66%). In 6 cases the energy at some charge differed by over 0.1 eV, so the other charges and the levels are less sure. On 67 bindings in 14 semiconductors, r²SCAN in VASP differed by 0.024 eV (2%) on average, and at most by 0.18 eV (43%), for Cu in InP. That leaves out five in which VASP ended in another spin state, and those in which it gave no value. In 58 tests of r²SCAN, PBEsol and RPBE on small cells, these settings gave forces within 0.5% of those at 600 eV with the default cores.", "doubts": ["A charged defect's binding here includes the electrostatic potential of a charged line, which depends on the distance to the other core, and in a real crystal on its screening."], "charge": {"at_the_core": -1, "in_the_perfect_crystal": -1}, "binding_energy_eV": {"r²SCAN": 0.89, "HSE06": 0.94, "dielectric-dependent r²SCAN hybrid": 0.94}, "agreement": "All find attraction. They span 0.05 eV, or 5% of their mean size.", "by_charge": {"+1": {"r²SCAN at the core": "leaves holes in a band", "r²SCAN in the perfect crystal": "leaves holes in a band"}, "0": {"r²SCAN at the core": "leaves holes in a band", "r²SCAN in the perfect crystal": "leaves holes in a band"}, "−1": {"r²SCAN at the core": "3 Ga + 1 As at 2.36–2.44 Å, 0.0 μB", "r²SCAN in the perfect crystal": "4 Ga at 2.37 Å, 0.0 μB", "binding_eV": {"r²SCAN": 0.89, "HSE06": 0.94}}, "−2": {"r²SCAN at the core": "3 Ga + 1 As at 2.35–2.45 Å, 1.0 μB, but not stable while the clean core is neutral, so the core itself may hold these carriers", "r²SCAN in the perfect crystal": "not calculated"}, "−3": {"r²SCAN at the core": "3 Ga + 1 As at 2.35–2.47 Å, 0.0 μB, but not stable while the clean core is neutral, so the core itself may hold these carriers", "r²SCAN in the perfect crystal": "not calculated"}}, "charge_levels": {"about": "Transitions between the charges that count, in eV above the perfect crystal's valence edge, so with no shallow, hydrogen-like ones. HSE06 has only the charges that r²SCAN makes stable in or near its gap, at the core or in the crystal. The core's are given only within the window in which the clean core stays neutral, as judged by the clean array's bands and by opening a bond to trap two carriers. Here it's narrowed by a deeper trap, which separate runs found by relaxing a guest's charged form without the guest.", "r²SCAN": {"crystal's_gap": 0.96, "in_the_perfect_crystal": "none found", "window": [0.2, 0.51], "at_the_core": "none found", "binding_eV_with_the_Fermi_level_at_the_window's_ends": [0.89, 0.89]}, "HSE06": {"crystal's_gap": 1.36, "in_the_perfect_crystal": "none found", "window": [0.25, 0.78], "at_the_core": "none found", "binding_eV_with_the_Fermi_level_at_the_window's_ends": [0.94, 0.94]}}, "by_place": {"about": "r²SCAN's binding at each unlike place that it relaxed, with the charge −1 there and in the perfect crystal.", "columns": ["x from the core's middle (Å)", "y", "the clean site's volume (% over the crystal's)", "nearest atoms", "binding (eV)"], "rows": [[-0.4, -0.6, 2.9, "3 Ga + 1 As at 2.36–2.44 Å", 0.89], [0.9, -0.6, 1.9, "3 Ga + 1 As at 2.36–2.44 Å", 0.89], [-2.7, -0.6, 5.5, "3 Ga + 1 As at 2.36–2.44 Å", 0.74], [0.3, 2.9, 6.9, "4 Ga at 2.40–2.44 Å", 0.4], [-2.1, -3.8, -6.0, "4 Ga at 2.32–2.35 Å", 0.07], [-9.1, 9.5, 0.2, "4 Ga at 2.37–2.38 Å", 0.02, "between the dislocations"]]}, "structures_in_r²SCAN": {"about": "Of the main states. Atoms are given in Å from the guest, with z along the line, and at the core y normal to {111}. The crystal's nearest neighbours are 2.45 Å apart. A Löwdin charge depends on its basis, and suits only a comparison of the two places.", "clean_core": {"period_ang": 8.02, "in_8.02_ang_of_line": {"rings_of_3_4_5_or_7_atoms": {"5": 4, "7": 8}, "atoms_without_their_four_usual_neighbours": {"As bonded to 1 As and 3 Ga": 4}}, "shortest_and_longest_bonds_ang": {"Ga–As": [2.39, 2.58], "As–As": [2.51, 2.51]}, "least_and_greatest_bond_angle_deg": [94, 133]}, "at_the_core": {"ang_from_the_core's_middle": 0.7, "side": "the extra half-plane's (compressed)", "clean_site's_Voronoi_volume_percent_over_the_crystal's": 2.9, "clean_site's_neighbours": {"As": 1, "Ga": 3}, "electron's_potential_energy_at_the_clean_site_over_the_far_atoms'_eV": -0.81, "nearest_atoms": "3 Ga + 1 As at 2.36–2.44 Å", "ang_off_its_site": 0.03, "host_atoms_that_moved_over_0.3_bonds": 0, "Lowdin_charge_e": 0.07, "moment_added_to_the_cell_muB": 0.0, "charge_correction_eV": 0.05, "atoms": ["Si 0.00 0.00 0.00", "Ga 1.37 1.03 1.62", "Ga 0.53 -2.30 -0.54", "Ga -0.05 1.02 -2.22", "As -2.24 0.02 0.97", "As -2.31 0.16 -2.84", "Ga -3.46 1.02 -0.88", "As -1.65 -3.29 -0.79", "Ga -2.70 -2.37 1.18", "As 0.79 3.45 1.36", "As 3.65 0.16 1.15", "As 1.73 -3.22 1.36", "As 1.32 0.02 3.94", "Ga 0.76 -2.37 3.43", "As 1.28 0.03 -4.04", "Ga -0.53 4.24 -0.66", "As 0.58 3.41 -2.67"]}, "in_the_perfect_crystal": {"nearest_atoms": "4 Ga at 2.37 Å", "ang_off_its_site": 0.0, "host_atoms_that_moved_over_0.3_bonds": 0, "Lowdin_charge_e": -0.07, "moment_added_to_the_cell_muB": 0.0, "charge_correction_eV": 0.05, "atoms": ["Si 0.00 0.00 0.00", "Ga -1.12 0.79 -1.94", "Ga -1.12 0.79 1.94", "Ga 0.00 -2.37 0.00", "Ga 2.24 0.79 0.00", "As -0.01 0.01 4.00", "As 1.15 -3.28 1.99", "As -0.01 0.01 -4.00", "As 3.47 0.01 1.99", "As 2.32 3.26 0.00", "As -1.16 3.26 2.01", "As -2.30 -3.28 0.00", "As 1.15 -3.28 -1.99", "As -3.46 0.01 2.01", "As -3.46 0.01 -2.01", "As 3.47 0.01 -1.99", "As -1.16 3.26 -2.01"]}}, "run_times": ["r²SCAN relaxation of the host alone in the dipole's cell, with a search for lower electronic states, in our DFT code (576 atoms): 49 s on one H100.", "a search of a defect's sites and shapes, with the learned potential PET-MAD, 2 runs (576 atoms): 222 to 256 s each on 16 vCPUs (AMD EPYC).", "r²SCAN relaxation of the defect in the dipole's cell, with a search for lower electronic states, in our DFT code, 19 runs (576 atoms): 42 to 99 s each on one H200.", "r²SCAN relaxation of the defect in the dipole's cell, with a search for lower electronic states, in our DFT code (576 atoms): 48 s on one H100.", "relaxations with a learned potential, and not DFT, 8 runs (576 atoms): 4 to 8 s each on one shared H100.", "HSE06 single point of the defect in the dipole's cell, with a search for lower electronic states, in our DFT code, 3 runs (576 atoms): 86 to 101 s each on one H200.", "HSE06 single point of the host alone in the dipole's cell, with a search for lower electronic states, in our DFT code (576 atoms): 87 s on one H200.", "r²SCAN relaxation of carriers that the clean core traps, in the dipole's cell, with a search for lower electronic states, in our DFT code, 2 runs (576 atoms): 57 to 72 s each on one H200.", "HSE06 single point of carriers that the clean core traps, in the dipole's cell, with a search for lower electronic states, in our DFT code (576 atoms): 92 s on one H200.", "dielectric-dependent r²SCAN hybrid single point of the defect in the dipole's cell, with a search for lower electronic states, in our DFT code (576 atoms): 116 s on one H200.", "dielectric-dependent r²SCAN hybrid single point of the host alone in the dipole's cell, with a search for lower electronic states, in our DFT code (576 atoms): 120 s on one H200.", "r²SCAN relaxation of the host alone in the perfect supercell, with a search for lower electronic states, in our DFT code (576 atoms): 41 s on one H100.", "r²SCAN relaxation of the defect in the perfect supercell, with a search for lower electronic states, in our DFT code, 2 runs (576 atoms): 43 to 92 s each on one H200.", "r²SCAN relaxation of the defect in the perfect supercell, with a search for lower electronic states, in our DFT code (576 atoms): 58 s on one H100.", "HSE06 single point of the defect in the perfect supercell, with a search for lower electronic states, in our DFT code (576 atoms): 86 s on one H200.", "HSE06 single point of the host alone in the perfect supercell, with a search for lower electronic states, in our DFT code (576 atoms): 87 s on one H200.", "dielectric-dependent r²SCAN hybrid single point of the defect in the perfect supercell, with a search for lower electronic states, in our DFT code (576 atoms): 121 s on one H200.", "dielectric-dependent r²SCAN hybrid single point of the host alone in the perfect supercell, with a search for lower electronic states, in our DFT code (576 atoms): 114 s on one H200."]}